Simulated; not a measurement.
{"formula": "PdBiSb", "space_group": "P2_1/m", "property": "electric field gradients and quadrupole couplings", "method": {"name": "r²SCAN+rVV10", "program": "our DFT code", "known_error": "In our tests on 74 crystals, 83 quadrupole couplings of various elements lay typically 10% from the measured ones, and within 25% four times in five, though small ones can be far off."}, "notes": ["The gradients are for atoms at rest. Vzz is the tensor's principal value of largest size. A coupling is the size of eQVzz/h, for the isotope's tabulated quadrupole moment Q (Stone, IAEA, INDC(NDS)-0833, 2021, and for Bi arXiv:2503.19488). The gradients are calculated with harder PAW data than usual, which can change the gradients at elements other than Bi by about a tenth.", "Spin–orbit coupling is left out, which can move the gradients at and beside Bi and Sb. In our tests it moved some heavy elements' by next to nothing, and Bi's in Bi₂Se₃ by over half.", "The gradient at Pd is what is left of large parts that cancel. In our repeats of gradients over 0.3 × 10²¹ V/m² that passed our other checks, our DFT code's and VASP's sizes differed by over a quarter at 3 of 36 sites of Pd and 12 of 55 of Pt."], "caution": "Some of these results are doubtful; see the notes after them.", "values": {"sites": {"Pd": {"Vzz_1e21_V_per_m2": -1.98, "asymmetry": 0.95, "isotope": "105Pd", "quadrupole_coupling_size_MHz": 31.5, "highest_NQR_line_MHz": 8.4}, "Bi": {"Vzz_1e21_V_per_m2": 5.88, "asymmetry": 0.74, "Vzz_axis": "at 75° to its shortest bond (to Pd)", "isotope": "209Bi", "quadrupole_coupling_size_MHz": 60.0, "highest_NQR_line_MHz": 9.55}, "Sb": {"Vzz_1e21_V_per_m2": 7.13, "asymmetry": 0.36, "isotope": "121Sb", "quadrupole_coupling_size_MHz": 93.6, "highest_NQR_line_MHz": 27.4}}}, "structure": {"cell": {"a": 5.097, "b": 4.327, "c": 7.086, "beta": 106.63}, "sites": [["Pd", "2e", 0.1759, 0.25, 0.299], ["Bi", "2e", 0.7442, 0.25, 0.9423], ["Sb", "2e", 0.7395, 0.25, 0.4573]], "relaxed_in": "r²SCAN+rVV10", "starting_structure": "a calculated one from the Alexandria database"}, "ground_state": {"method": "r²SCAN+rVV10", "program": "our DFT code", "energy_above_hull_meV_per_atom": 47, "magnetic_order": "none"}, "notes_on_the_results": {"notes": ["At Bi, a coarser mesh of k-points changes the gradient by 10%.", "By Löwdin's projections, Bi's p orbital along the axis of Vzz holds 1.02 electrons, and the two across it 1.03 each on average. These counts move charge from anions to cations, so they compare only between sites with like neighbours, and to about 0.03 electron. In our tests an imbalance of under 0.2 electron followed the gradient poorly.", "At Pd and Sb, a coarser mesh of k-points may change the gradient by up to a quarter, or by 0.04 × 10²¹ V/m² where it is small.", "Where the asymmetry is near 1, Vzz's sign and axis say little.", "The remaining notes are on the crystal's structure and ground state.", "Another structure of this formula, one built by analogy with a form of PtBiSb, in space group P2_13, lies 30 meV per atom below the crystal."]}, "run_times": {"this_property": ["Our DFT code, r²SCAN+rVV10 single point with electric field gradients, 2 runs (6 atoms, 800 eV cutoff): 69 s (1,260 k-points) and 92 s (2,592 k-points) on 16 vCPUs (Intel Xeon).", "Our DFT code, r²SCAN+rVV10 single point (6 atoms, 560 k-points): 12 s on 16 vCPUs (Intel Xeon).", "Together these used 46 vCPU-minutes."]}}